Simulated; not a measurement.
{"material": "amorphous SiO₂/largely crystalline HfO₂ with an oxide layer of 75% In and 25% Sr", "family": "dipole layers between amorphous silica and largely crystalline hafnia", "design": {"dopant": "In", "codopant": "Sr", "share": 25}, "added_cations_1e14_per_cm2": {"In": 5.44, "Sr": 1.81}, "method": "Learned potentials made this structure. NEP89 quenched the two films, and PET-MAD relaxed them, and then, with every mass set to 25 u, melted the middle of the stack at 5000 K, held it at 3200 K for 4.5 ps, cooled it to 1400 K in 9 ps and then to 100 K, and relaxed it. r²SCAN at 500 eV (PAW, Γ point, dipole correction) then relaxed it for up to 12 steps, towards 0.12 eV/Å. Atoms tagged 0 stayed where the potentials put them, and those tagged 2 moved as one body. The undoped stacks' and crystalline oxides' values were calculated beforehand in the DFT code, with the same PAW files. A threshold shift is the vacuum step of a blank, which is the same stack with a layer of HfO₂, less this stack's.", "check_against_measurements": "This method missed its check: for six elements, differences between mean shifts were 0.32 V off, where 0.25 was allowed and predicting no change gives 0.44. That supports a large change's direction, and not its size. The other quantities are unchecked. No measured shift was compared for In. Measured with Sr alone, in other stacks: the most negative of five caps of unknown dose (Kirsch et al., Applied Physics Letters, 2008), whose shifts were 0.25 to 0.6 V in size (Sivasubramani et al., VLSI Symposium 2007).", "limits": "There is no silicon channel, gate metal or fixed charge, and the layer was put at the interface by hand. The potentials have no explicit long-range electrostatics. PET-MAD's energies favour large dipoles more than r²SCAN's do, so it probably exaggerates differences between layers. The slab's free faces can set its gap. The melt's height is fixed by an assumed volume for each oxide, which the added thickness mostly repeats.", "note": "This is one small glass. Its step scatters from glass to glass by 0.6 to 1.2 V, depending on the layer, so only the mean of many is a prediction. A state's shares are as the DFT code divides it among the atoms, and another division would give other shares.", "zero_of_the_shifts": "The blank only adds HfO₂ to HfO₂, which should shift nothing, yet its vacuum step lies 0.26 ± 0.05 V from that of the stack with no layer, for an unknown cause. So the zero of these shifts is unsure by about that much, and those from the blank were mostly more negative than the measured ones.", "threshold_shift_of_all_cells_V": {"mean": -0.549, "standard_error": 0.076, "cells": 127, "mean_from_the_stack_with_no_layer": -0.278}, "r2SCAN": {"vacuum_step_hafnia_less_silica_eV": -0.796, "slab_gap_eV": 2.8, "highest_filled_state_shares": {"Si": 0.0, "O": 0.95, "Hf": 0.05, "In": 0.0, "Sr": 0.0}, "lowest_empty_state_shares": {"Si": 0.04, "O": 0.57, "Hf": 0.04, "In": 0.33, "Sr": 0.02}, "threshold_shift_V": -1.226, "largest_force_left_eV_per_angstrom": 0.117, "dopants": {"In": {"effective_coordination_number": 4.54, "oxygen_bond_angstrom": 2.114, "share_of_its_oxygens_on_Si": 0.48, "share_of_its_oxygens_on_Hf": 0.52}, "Sr": {"effective_coordination_number": 5.17, "oxygen_bond_angstrom": 2.556, "share_of_its_oxygens_on_Si": 0.5, "share_of_its_oxygens_on_Hf": 0.5}}, "Si_O_Si_bridges": 42, "oxygens_on_one_Si": 12, "O_O_bonds": 0}, "structure_from_the_learned_potentials": {"cell_angstrom": [10.5, 10.5, 29.0], "elements": "Si O O Si O O Si O O O O O O O O O O O Si Si O Si O O O O Si Si O O Si O O Si Si O Si O Si Si O O O O Si Si O O O O O O O Si Si O O O Si Si Si O O Si O O O Si O O O Si O Hf Hf O Hf O O O Hf O O Hf O O O O O O Hf Hf Hf O O O O Hf O Hf Hf O O Hf Hf O O Hf O Hf Hf O Hf O Hf O Hf O O O O O Hf O O Hf O O O Hf O O O O O O O O O O O Hf O Hf In O O O O In Sr In O O In O O O O O In Sr In", "tags": "1101100101110010011011110110010001000101000001111001001000110110100010101112221221122122211212112222111212211222211211112211221211212112212211121111111111111111111", "positions_angstrom": [[4.826, 9.503, 10.984], [3.375, 6.828, 9.664], [6.627, 9.704, 5.379], [0.258, 0.597, 11.394], [4.886, 5.813, 14.27], [6.718, 4.893, 7.572], [4.509, 2.993, 8.286], [5.865, 2.948, 9.175], [7.6, 8.615, 7.67], [8.403, 0.447, 16.193], [6.648, 5.807, 12.261], [8.831, 9.251, 9.771], [5.556, 5.339, 5.235], [1.045, 4.351, 5.896], [3.771, 9.836, 9.831], [8.348, 3.036, 8.236], [1.243, 9.675, 5.51], [7.634, 4.538, 10.194], [0.296, 6.116, 10.891], [0.204, 8.68, 6.286], [4.125, 8.177, 11.752], [6.728, 0.546, 16.113], [1.625, 0.75, 12.292], [0.08, 7.248, 9.76], [4.457, 6.346, 7.355], [9.536, 0.291, 12.419], [3.204, 6.865, 11.256], [7.862, 9.688, 6.455], [9.864, 2.401, 6.199], [0.646, 4.632, 10.353], [4.021, 10.445, 8.395], [7.293, 3.114, 5.787], [2.915, 6.08, 5.262], [1.106, 3.103, 9.913], [3.371, 5.82, 8.418], [4.822, 3.277, 6.706], [7.117, 3.914, 8.816], [4.873, 0.203, 12.047], [1.555, 5.878, 6.152], [7.773, 5.892, 11.056], [3.652, 4.265, 8.835], [3.831, 10.454, 5.275], [1.917, 5.953, 7.733], [3.85, 1.557, 8.485], [6.113, 4.17, 6.234], [2.027, 0.55, 13.848], [6.211, 9.228, 10.156], [9.311, 6.034, 11.643], [6.105, 1.875, 15.448], [1.891, 1.73, 6.128], [5.171, 9.845, 7.414], [2.533, 2.774, 10.604], [8.015, 0.734, 6.944], [0.844, 2.901, 6.632], [5.212, 5.133, 12.788], [9.223, 9.119, 5.777], [2.683, 10.059, 7.56], [0.941, 3.118, 8.246], [10.367, 8.823, 9.441], [7.457, 8.54, 9.329], [2.395, 0.167, 6.073], [1.632, 6.718, 11.701], [3.196, 1.704, 13.943], [8.362, 2.306, 6.765], [0.655, 9.858, 10.398], [4.749, 7.971, 5.356], [0.517, 7.113, 5.894], [4.431, 6.442, 5.741], [7.44, 7.037, 9.949], [0.293, 8.938, 7.893], [0.07, 1.968, 10.524], [5.069, 9.499, 5.814], [0.562, 9.804, 17.828], [6.494, 2.073, 19.591], [9.052, 3.826, 18.347], [3.803, 9.149, 21.945], [4.921, 7.4, 22.234], [6.286, 0.398, 23.706], [2.822, 5.962, 18.561], [3.802, 5.654, 21.946], [4.918, 0.399, 22.231], [9.913, 8.695, 15.534], [5.404, 5.471, 17.975], [7.584, 9.143, 23.335], [3.803, 2.152, 21.944], [0.53, 7.478, 19.945], [9.054, 5.646, 21.946], [6.33, 2.144, 21.748], [8.728, 0.393, 23.757], [7.656, 3.801, 19.91], [7.887, 8.426, 16.425], [2.336, 9.148, 23.339], [1.144, 5.601, 19.564], [3.479, 3.901, 23.758], [8.116, 6.663, 15.58], [5.158, 3.921, 20.117], [8.728, 3.892, 23.756], [4.918, 3.902, 22.232], [8.733, 7.395, 23.763], [7.581, 2.143, 23.332], [9.889, 5.72, 16.032], [7.885, 7.28, 20.137], [3.968, 5.595, 11.859], [2.333, 2.15, 23.334], [4.092, 0.263, 18.428], [1.037, 3.9, 23.708], [9.055, 9.143, 21.945], [1.329, 9.318, 19.594], [5.287, 7.406, 20.043], [10.172, 7.395, 22.237], [10.168, 3.895, 22.233], [1.084, 9.138, 21.755], [7.583, 5.644, 23.335], [10.421, 0.361, 20.092], [6.938, 8.863, 19.625], [3.485, 7.402, 23.765], [1.107, 2.172, 19.698], [5.192, 3.528, 12.792], [6.041, 0.188, 17.538], [6.284, 8.081, 17.688], [6.332, 9.141, 21.751], [6.291, 7.395, 23.708], [3.96, 4.166, 18.512], [7.991, 5.475, 18.022], [6.287, 3.898, 23.706], [2.333, 5.65, 23.338], [2.322, 3.738, 19.587], [1.08, 2.143, 21.75], [7.826, 2.192, 18.016], [9.146, 0.506, 18.319], [6.331, 5.645, 21.75], [0.135, 5.367, 17.858], [1.081, 5.644, 21.752], [10.336, 3.952, 20.082], [10.426, 2.157, 18.109], [3.479, 0.401, 23.756], [9.052, 2.142, 21.942], [5.21, 0.383, 20.112], [1.042, 7.394, 23.713], [1.037, 0.4, 23.707], [7.757, 0.391, 19.81], [6.756, 5.679, 19.629], [3.144, 8.959, 18.731], [10.169, 0.394, 22.233], [9.542, 10.416, 14.414], [4.702, 2.283, 18.158], [2.462, 0.746, 19.53], [8.547, 9.051, 18.202], [3.258, 7.652, 16.142], [2.956, 5.715, 15.372], [6.679, 4.626, 15.978], [4.32, 7.361, 18.075], [2.486, 9.528, 14.154], [1.007, 5.702, 14.937], [3.903, 2.119, 11.959], [9.075, 4.0, 16.13], [3.284, 0.323, 16.554], [0.841, 0.79, 14.929], [3.628, 4.016, 16.374], [6.636, 9.618, 15.216], [1.631, 9.325, 16.119], [4.658, 8.585, 14.246], [4.061, 2.088, 15.799]]}, "structure_after_r2SCAN": {"cell_angstrom": [10.5, 10.5, 29.0], "elements": "Si O O Si O O Si O O O O O O O O O O O Si Si O Si O O O O Si Si O O Si O O Si Si O Si O Si Si O O O O Si Si O O O O O O O Si Si O O O Si Si Si O O Si O O O Si O O O Si O Hf Hf O Hf O O O Hf O O Hf O O O O O O Hf Hf Hf O O O O Hf O Hf Hf O O Hf Hf O O Hf O Hf Hf O Hf O Hf O Hf O O O O O Hf O O Hf O O O Hf O O O O O O O O O O O Hf O Hf In O O O O In Sr In O O In O O O O O In Sr In", "tags": "1101100101110010011011110110010001000101000001111001001000110110100010101112221221122122211212112222111212211222211211112211221211212112212211121111111111111111111", "positions_angstrom": [[4.925, 9.482, 10.943], [3.448, 6.768, 9.703], [6.627, 9.704, 5.379], [0.522, 0.564, 11.372], [5.287, 5.703, 14.284], [6.718, 4.893, 7.572], [4.509, 2.993, 8.286], [5.861, 2.956, 9.183], [7.6, 8.615, 7.67], [8.984, 0.34, 16.079], [6.801, 5.887, 12.196], [8.925, 9.252, 9.776], [5.556, 5.339, 5.235], [1.045, 4.351, 5.896], [3.834, 9.796, 9.815], [8.348, 3.036, 8.236], [1.243, 9.675, 5.51], [7.682, 4.531, 10.174], [0.43, 6.111, 10.884], [0.204, 8.68, 6.286], [4.267, 8.159, 11.729], [7.32, 0.401, 15.966], [1.925, 0.683, 12.23], [0.199, 7.249, 9.763], [4.457, 6.346, 7.355], [9.838, 0.214, 12.411], [3.323, 6.844, 11.302], [7.862, 9.688, 6.455], [9.864, 2.401, 6.199], [0.781, 4.634, 10.34], [4.021, 10.445, 8.395], [7.293, 3.114, 5.787], [2.915, 6.08, 5.262], [1.224, 3.103, 9.906], [3.371, 5.82, 8.418], [4.822, 3.277, 6.706], [7.117, 3.914, 8.816], [5.054, 0.223, 11.937], [1.555, 5.878, 6.152], [7.915, 5.892, 10.999], [3.652, 4.265, 8.835], [3.831, 10.454, 5.275], [1.917, 5.953, 7.733], [3.85, 1.557, 8.485], [6.113, 4.17, 6.234], [2.444, 0.466, 13.759], [6.301, 9.182, 10.123], [9.438, 6.003, 11.605], [6.663, 1.704, 15.282], [1.891, 1.73, 6.128], [5.171, 9.845, 7.414], [2.657, 2.791, 10.591], [8.015, 0.734, 6.944], [0.844, 2.901, 6.632], [5.436, 5.121, 12.756], [9.223, 9.119, 5.777], [2.683, 10.059, 7.56], [0.941, 3.118, 8.246], [10.458, 8.816, 9.452], [7.557, 8.533, 9.317], [2.395, 0.167, 6.073], [1.743, 6.714, 11.714], [3.55, 1.676, 13.859], [8.362, 2.306, 6.765], [0.832, 9.834, 10.34], [4.749, 7.971, 5.356], [0.517, 7.113, 5.894], [4.431, 6.442, 5.741], [7.607, 7.019, 9.88], [0.293, 8.938, 7.893], [0.246, 1.939, 10.54], [5.069, 9.499, 5.814], [1.203, 9.662, 17.723], [7.18, 1.95, 19.462], [9.73, 3.687, 18.209], [4.547, 9.027, 21.815], [5.664, 7.279, 22.104], [7.029, 0.276, 23.576], [3.475, 5.797, 18.341], [4.546, 5.532, 21.816], [5.662, 0.278, 22.101], [10.48, 8.522, 15.435], [6.073, 5.325, 17.844], [8.328, 9.021, 23.205], [4.547, 2.03, 21.814], [1.246, 7.344, 19.816], [9.797, 5.525, 21.816], [7.074, 2.022, 21.618], [9.472, 0.272, 23.627], [8.361, 3.695, 19.762], [8.451, 8.272, 16.299], [3.079, 9.026, 23.209], [1.827, 5.461, 19.416], [4.223, 3.78, 23.628], [8.632, 6.521, 15.433], [5.869, 3.78, 19.985], [9.472, 3.77, 23.626], [5.662, 3.78, 22.102], [9.477, 7.274, 23.633], [8.324, 2.021, 23.202], [10.427, 5.621, 15.956], [8.578, 7.169, 19.987], [4.093, 5.613, 11.978], [3.076, 2.028, 23.204], [4.762, 0.118, 18.292], [1.78, 3.778, 23.578], [9.799, 9.021, 21.815], [2.014, 9.196, 19.474], [5.986, 7.27, 19.921], [10.916, 7.273, 22.107], [10.912, 3.773, 22.102], [1.828, 9.016, 21.624], [8.327, 5.522, 23.205], [11.113, 0.246, 19.963], [7.615, 8.75, 19.507], [4.228, 7.28, 23.635], [1.78, 2.053, 19.57], [5.458, 3.526, 12.633], [6.692, 0.037, 17.407], [6.895, 7.946, 17.58], [7.075, 9.02, 21.62], [7.035, 7.274, 23.578], [4.645, 4.0, 18.398], [8.706, 5.389, 17.869], [7.03, 3.776, 23.576], [3.076, 5.528, 23.208], [3.011, 3.615, 19.473], [1.824, 2.022, 21.62], [8.479, 2.072, 17.883], [9.813, 0.367, 18.178], [7.075, 5.523, 21.62], [0.805, 5.219, 17.725], [1.825, 5.522, 21.622], [11.031, 3.828, 19.946], [11.093, 2.025, 17.978], [4.223, 0.279, 23.626], [9.796, 2.021, 21.812], [5.913, 0.242, 19.964], [1.785, 7.273, 23.583], [1.781, 0.278, 23.577], [8.454, 0.275, 19.681], [7.458, 5.566, 19.482], [3.831, 8.821, 18.673], [10.913, 0.272, 22.102], [10.038, 10.243, 14.344], [5.37, 2.136, 18.021], [3.136, 0.644, 19.35], [9.175, 8.926, 18.046], [3.794, 7.562, 16.07], [3.449, 5.577, 15.454], [7.279, 4.453, 15.825], [4.963, 7.222, 17.979], [2.963, 9.453, 14.013], [1.548, 5.611, 14.87], [4.127, 2.141, 11.852], [9.691, 3.87, 15.992], [3.94, 0.12, 16.404], [1.306, 0.648, 14.892], [4.194, 3.821, 16.299], [7.224, 9.471, 15.072], [2.186, 9.152, 15.991], [5.142, 8.482, 14.2], [4.617, 1.918, 15.639]]}, "run_times": ["melt and quench of 2 cells with the learned potential PET-MAD, 64 runs (163 atoms): 2,027 to 4,912 s each on 4 vCPUs (AMD EPYC, Intel Xeon).", "r²SCAN relaxation, 127 runs (163 atoms): 136 to 1,043 s each on 16 vCPUs (AMD EPYC, Intel Xeon).", "HSE06 single point, 4 runs (163 atoms): 420 to 833 s each on 16 vCPUs (AMD EPYC, Intel Xeon)."]}